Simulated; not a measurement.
{"formula": "BaScGe", "space_group": "P4/nmm", "property": "Bader charges", "method": {"name": "r²SCAN+rVV10, with Bader's analysis of the density", "program": "our DFT code", "known_error": "In our tests on over 100 crystals, our DFT code's and VASP's mean charges of an element differed by 0.01 e in the median, and by about 0.3 e at most, in perchlorates, where our DFT code's match a calculation with all the electrons."}, "notes": ["A Bader charge is not an oxidation state: in a salt it's usually smaller, and in an alloy it also counts how the atoms share the space.", "Our own script averages the atoms' charges, and gives any maximum of the density on a bond between two like atoms of a non-metal or metalloid to those atoms.", "Electrons between the atoms, as in an electride, count as an atom's unless the density has a maximum there.", "The remaining notes are on the crystal's structure and ground state.", "r²SCAN+rVV10 can give a metal moments that are too large, or that the real one lacks, and can choose the wrong order."], "caution": "The crystal's structure or ground state is in some doubt; see the notes after the results.", "structure": {"origin_choice": 2, "cell": {"a": 4.812, "c": 7.569}, "sites": [["Ba", "2c", 0.25, 0.25, 0.3589], ["Sc", "2a", 0.75, 0.25, 0], ["Ge", "2c", 0.25, 0.25, 0.8145]], "relaxed_in": "r²SCAN+rVV10", "starting_structure": "a calculated one from the Alexandria database"}, "values": {"mean_charges_e": {"Ba": 0.98, "Sc": 1.38, "Ge": -2.36}, "mean_basin_volumes_Å3": {"Ba": 32.7, "Sc": 13.7, "Ge": 41.3}}, "ground_state": {"method": "r²SCAN+rVV10", "program": "our DFT code", "energy_above_hull_meV_per_atom": 42, "magnetic_order": "ferromagnetic"}, "notes_on_the_results": {"notes": ["The remaining notes are on the crystal's structure and ground state.", "The crystal's relaxation moved far from the starting structure.", "The crystal's strongest bonds, judged by their lengths, formed layers before its relaxation, and now form a three-dimensional network."]}, "run_times": {"this_property": ["Our DFT code, r²SCAN+rVV10 single point with Bader charges (24 atoms, 128 k-points, spin-polarised): 62 s on 16 vCPUs (AMD EPYC)."]}}